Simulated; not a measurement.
{"formula": "Ag2SnTe2Se", "space_group": "Cmc2_1", "property": "point defect", "of": {"defect": "Sn on Ag's site"}, "method": {"name": "HSE06 supercell at one k-point, with the atoms held where r²SCAN+rVV10 left them after a search in PBEsol, and corrected for its size", "program": "VASP 6.6.1, with our DFT code for the band gap and the permittivities, and pydefect 0.10.1 for the correction"}, "notes": ["Only the nearest neighbours are listed, so longer bonds may be left out.", "The remaining notes are on the crystal's structure and ground state.", "The ground state's two gaps alone don't show whether spin–orbit coupling has inverted the bands.", "r²SCAN+rVV10 puts Cu's and Ag's filled d levels too high, so such a compound's gap is typically 0.6 to 1.1 eV too narrow, and can close."], "caution": "Some of these results are doubtful; see the notes after them.", "values": {"host_band_gap_eV": 0.54, "stable_charges": [1, 0], "further_charges_may_be_stable": true, "transition_levels": [{"charges": "+1/0", "above_valence_band_eV": null, "below_conduction_band_eV": null}]}, "structure": {"cell": {"a": 13.449, "b": 7.629, "c": 7.246}, "sites": [["Ag", "8b", 0.1559, 0.1683, 0], ["Sn", "4a", 0, 0.3402, 0.494], ["Te", "8b", 0.1681, 0.1746, 0.379], ["Se", "4a", 0, 0.3385, 0.8631]], "relaxed_in": "r²SCAN+rVV10", "starting_structure": "a calculated one from the Alexandria database"}, "ground_state": {"method": "r²SCAN+rVV10", "program": "our DFT code", "energy_above_hull_meV_per_atom": 58, "magnetic_order": "none"}, "notes_on_the_results": {"notes": ["Charges from +3 to −1 were calculated, in a supercell of 48 atoms whose images lie 10.5 Å apart. There, at one mean-value k-point, away from Γ, VASP relaxed 19 defect structures with PBEsol, and then, with r²SCAN+rVV10, the best at each charge that the defect held. A relaxation stops, often at its first step in the second functional, once it is predicted to gain under 4 meV more in the first or 8 meV in the second, and that gain is counted. One that runs out of steps may have up to 50 meV left. The size correction (after Kumagai and Oba) uses a static permittivity of 12.0 to 14.3 by axis, from our DFT code's perturbation theory with r²SCAN. That functional gives this crystal a direct gap of only 0.20 eV, so the permittivity is a rough one, from a coarse k-mesh that avoids the points of high symmetry.", "VASP then ran HSE06 on three of the defect's structures and on the perfect cell, with the atoms held. Those are the states that were stable in r²SCAN or might become so, and the hybrid hasn't tested any other charge. The valence-band top is the perfect cell's highest level, moved by r²SCAN's step from its k-point to the true top, and the gap of 0.5 eV is HSE06's by our DFT code. These values leave out spin–orbit coupling, which narrows the ground state's gap by 0.09 eV.", "As the Fermi level rises through the gap, the defect's charge goes from +1 to 0. (+1/0) isn't settled: at a charge of 0, not every starting structure settled in the search for a distortion that traps its electron. It isn't known whether the defect can turn negative.", "Counting from the valence-band top, the study from r²SCAN+rVV10's energies, in the same gap, has (+1/−1) unsettled at 0.52 eV.", "At a charge of +1, it has 3 Te at 2.94 to 2.98 Å and 1 Se at 3.24 Å, where Ag had 1 Se at 2.66 Å and 3 Te at 2.75 to 2.79 Å, and lies 0.3 Å off the site, and one Se atom has moved 0.9 Å away from the defect's site.", "These further numbers aren't settled. By HSE06's own states, at +1, 0 and −1, (+1/0) lies 0.13 eV inside the conduction band."], "on_the_method": {"known_error": "This sort of defect wasn't checked systematically, but donors' levels deeper than 0.1 eV were 0.3 eV from measured ones on average, and anion vacancies' 0.5 eV."}}, "run_times": {"this_property": ["Our DFT code, r²SCAN single point, 2 runs (12 atoms): 32 s (36 k-points) and 43 s (5×5×5 k-mesh) on 4 vCPUs (Intel Xeon).", "Our DFT code, r²SCAN single point with band energies, 2 runs (12 atoms, 72 k-points): 37 s (bands at 11 k-points) and 3.5 min (bands at 76 k-points) on 4 vCPUs.", "Our DFT code, HSE06 single point with band energies, 2 runs (12 atoms, 48 k-points): 4.6 min (bands at 2 k-points) and 5.1 min (bands at 4 k-points) on 16 vCPUs (AMD EPYC).", "Our DFT code, HSE06 single point (12 atoms, 48 k-points): 3.4 min on 16 vCPUs (AMD EPYC).", "Our DFT code, r²SCAN single point with band energies (12 atoms, 64 k-points, bands at 4 k-points): 21 s on 4 vCPUs (AMD EPYC).", "Our DFT code, r²SCAN DFPT permittivity and Born charges with their ground state (12 atoms, 3×3×3 k-mesh): 3.4 min on 16 vCPUs (AMD EPYC).", "Our DFT code, r²SCAN DFPT Γ-point phonons with their ground state (12 atoms, 3×3×3 k-mesh): 40 min on 16 vCPUs (AMD EPYC).", "pydefect, finite-size charge corrections, 28 runs: 2 to 4 s each on 4 vCPUs (AMD EPYC), summing to 66 s.", "Its runs, timed or not, include those on the perfect crystal, and the semilocal search for the defect's structures."]}}